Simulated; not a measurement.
{"formula": "Sr2LaMoO6", "space_group": "C2/m", "property": "relaxed structure and formation energy", "method": {"name": "r²SCAN+U (U = 2.7 eV on Mo)", "program": "dft", "known_error": "On oxides and halides with a U in our tests, it missed measured formation enthalpies by 0.03 eV per atom and volumes by 1% on average. Its competing phases and elements may have used any of our builds. Put on one zero, their energies agreed within 0.13 meV per atom in nine of ten, but about one magnetic run in fifty ended in another state."}, "notes": ["A learned potential took the relaxation's first steps, and DFT finished it. No distortion of lower symmetry was looked for, except any that an order of spins or orbitals brings, so the crystal may be unstable against one.", "The hull is built from a list of measured and predicted phases of these elements, in the same method. Most of those were relaxed by a learned potential and then loosely by DFT, which in a few left the potential's cell as it was.", "The energies of the metals with a U, and of O₂, F₂ and Cl₂, each have a shift that is fitted to measured formation enthalpies.", "A label such as O1 counts that element's sites, in the structure's order.", "The formation energy is relative to fcc Sr (ferromagnetic in r²SCAN, unlike the real metal; the moments lower that metal by about 8 meV per Sr atom), double hcp La, Mo's fitted energy and O₂'s fitted energy.", "Its gap is called direct or indirect in the zone of the magnetic cell, which is twice as large as the crystal's primitive cell and folds its bands.", "The gap in r²SCAN+U may be too narrow, but a U on Mo or W can also open a gap in a crystal that is really a metal.", "r²SCAN+U can choose the wrong magnetic order, or give one to a crystal that really has none.", "A U can give moments to a compound with one d electron that really has none, as it does the metal SrVO₃, and VO₂, whose ions really pair."], "caution": "Some of these results are doubtful; see the notes after them.", "structure": {"cell": {"a": 10.136, "b": 5.989, "c": 6.01, "beta": 124.53}, "sites": [["Sr", "4i", 0.2452, 0, 0.7202], ["La", "2a", 0, 0, 0], ["Mo", "2d", 0, 0.5, 0.5], ["O", "4i", 0.285, 0, 0.1799], ["O", "8j", 0.0621, 0.2646, 0.3349]], "relaxed_in": "r²SCAN+U (U = 2.7 eV on Mo)", "before_relaxation": {"source": "a calculated one from the Alexandria database", "space_group": "C2/m", "cell": {"a": 10.253, "b": 6.053, "c": 6.049, "beta": 124.57}, "sites": [["Sr", "4i", 0.246, 0, 0.7201], ["La", "2a", 0, 0, 0], ["Mo", "2d", 0, 0.5, 0.5], ["O", "4i", 0.2825, 0, 0.1769], ["O", "8j", 0.0621, 0.2636, 0.333]]}}, "values": {"formation_energy_eV_per_atom": -2.971, "energy_above_hull_meV_per_atom": 56, "band_gap_eV": 1.27, "gap_is_direct": false, "least_direct_gap_eV": 1.32, "density_g_per_cm3": 5.59, "volume_Å3_per_atom": 15.03, "magnetic_order": "antiferromagnetic", "kind_of_order_is_decided_in_this_method": true, "net_moment_μB_per_formula_unit": 0.0, "dimensions_of_bonding": 3, "is_polar": false, "nearest_neighbours_Å": {"Mo–O": 1.92, "La–O": 2.35, "Sr–O": 2.54}, "neighbours": {"Sr": "7 O (5 at 2.54 to 2.58 and 2 at 3.10 Å) [2 more O at 3.34 Å]", "La": "6 O (4 at 2.35 and 2 at 2.44 Å) [LaO₆ octahedron, angles 85 to 95°]", "Mo": "6 O (2 at 1.92 and 4 at 2.02 Å) [MoO₆ octahedron]", "O1": "1 Mo at 1.92 Å, 1 La at 2.44 Å and 3 Sr (1 at 2.56 and 2 at 3.10 Å)", "O2": "1 Mo at 2.02 Å, 1 La at 2.35 Å and 2 Sr at 2.54 and 2.58 Å"}, "shortest_distances_of_other_pairs_Å": {"Sr–Mo": 3.51, "Sr–La": 3.57}, "lowest_mixture_of_other_formulas": [{"formula": "Sr3MoO6", "space_group": "P1", "share_of_atoms": 0.417, "formation_energy_eV_per_atom": -2.848, "structure_is_by_analogy": true}, {"formula": "Sr4Mo3O10", "space_group": "Pbca", "share_of_atoms": 0.283, "formation_energy_eV_per_atom": -2.695, "structure_is_by_analogy": true}, {"formula": "La2O3", "space_group": "P-3m1", "share_of_atoms": 0.25, "formation_energy_eV_per_atom": -3.771, "structure_is_from": "the Materials Project"}, {"formula": "SrMoO4", "space_group": "I4_1/a", "share_of_atoms": 0.05, "formation_energy_eV_per_atom": -2.678, "structure_is_from": "the Materials Project"}], "energy_above_that_mixture_meV_per_atom": 56}, "notes_on_the_results": {"notes": ["Through its 7 O, Sr shares edges with 4 Sr, 3 La and 3 Mo, and corners with 2 Sr, 1 La and 1 Mo. Through its 6 O, La shares edges with 6 Sr, and corners with 2 Sr and 6 Mo. Through its 6 O, Mo shares edges with 6 Sr, and corners with 2 Sr and 6 La.", "Another structure of this formula, one built by analogy with a form of Sr₂GdMoO₆, in space group P2_1/c, lies 9 meV per atom below the crystal. That structure has a formation energy of −2.980 eV per atom and 14.9 Å³ per atom, and is listed with 20 atoms in its primitive cell. On its own mesh of k-points, that structure's gap is 1.1 eV in r²SCAN+U (a full calculation may find another magnetic order, and a gap that differs by about 1 eV).", "Occupations of the d shells' natural orbitals, out of 1 for each spin, with U = 2.7 eV on Mo: Mo, majority 0.97, 0.41, 0.38, 0.33, 0.32 and minority 0.39, 0.38, 0.29, 0.28, 0.22.", "The electrons with a U may settle in several states, and this is the lowest that a search found in this cell."]}, "run_times": {"relaxation_and_ground_state": ["The learned potential PET-MAD, first guess at the structure, which DFT may not use (10 atoms): 11 s on 4 vCPUs (AMD EPYC).", "r²SCAN+U single point, 10 runs: from 8 s (10 atoms, 4×4×4 k-mesh, light settings) to 18 s (20 atoms, 18 k-points, spin-polarised, light settings) on 4 vCPUs (AMD EPYC), summing to 2.5 min.", "r²SCAN+U single point, 5 runs (spin-polarised): from 9 s (20 atoms, 32 k-points, light settings) to 28 s (20 atoms, 150 k-points) on 16 vCPUs (AMD EPYC), summing to 75 s.", "r²SCAN+U search for the lowest filling of the orbitals, 2 runs (spin-polarised, light settings): 28 s (20 atoms, 8 k-points) and 71 s (10 atoms, 16 k-points) on 4 vCPUs (AMD EPYC).", "r²SCAN+U relaxation (10 atoms, 5×5×5 k-mesh, spin-polarised, 7 steps): 15 s on 16 vCPUs (AMD EPYC).", "r²SCAN+U single point with band energies, 2 runs (20 atoms, 150 k-points, spin-polarised): 32 s (bands at 51 k-points) and 51 s (bands at 131 k-points) on 16 vCPUs (AMD EPYC).", "Together these used 63 vCPU-minutes."]}}